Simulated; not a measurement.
{"material": "Al0.67Sc0.33N with Ca on 8.33% of the cation sites and Si on 8.33% of the cation sites, stress-free", "series": ["Wurtzites with 4 Ca on cation sites and 4 Si on cation sites, in a cell of 48 formula units, stress-free: the host changes", "Al0.67Sc0.33N with 4 X on cation sites and 4 Si on cation sites, in a cell of 48 formula units, stress-free: the element X changes", "Al0.67Sc0.33N with 4 Ca on cation sites and 4 X on cation sites, in a cell of 48 formula units, stress-free: the element X changes", "Al0.67Sc0.33N with n Ca on cation sites and n Si on cation sites, in a cell of 48 formula units, stress-free: the number n changes"], "method": "Plane-wave PAW DFT in our DFT code, with static nuclei, in a neutral periodic cell of 48 formula units, Al24Sc16Si4Ca4N48. Structures were searched with the learned potential PET-MAD, which also proposed the steps, and relaxed on r²SCAN+rVV10's forces at the k-point (¼, ¼, ¼). Values in r²SCAN, PBEsol and LDA are each relaxed again in that functional, on its own lattice, and HSE06's are single points on the r²SCAN+rVV10 structures. Energies, gaps and charges are taken on four k-points that include Γ, after a search for lower electronic states, which also tries spin in the main method, and in the others if the gap is narrow. A gap is between the last filled and the first empty level there, a defect's included. The smooth cutoff is centred at 570 eV, or 510 eV in HSE06. The cell's size and c/a are free, and it keeps its hexagonal shape. The cations are in one fixed quasi-random arrangement. Coordinations are Hoppe's effective ones, with their weighted bond lengths. The dopants' and vacancies' sites aren't searched again in the reversed state, so it can differ in energy. Uniform reversal is a climbing elastic band on which the columns of atoms along c are held in step. The atoms are otherwise free. A barrier is its top over the starting state. That top wasn't tested for a second unstable direction, so a lower way may lie beside it. The polarisation is half the charge that a reversal moves along c, by Berry phases. Those phases, and the images' and the reversed state's energies, are at (¼, ¼, ¼). The steepest slope is the field along c at which the band's own path would run downhill throughout. Nothing is relaxed in a field, so it only estimates the intrinsic coercive field. Real films switch by nuclei and moving walls, at lower fields. The free path holds no atoms, and its barrier depends on the cell's size. It was searched with PET-MAD, on which its way between the saddles rests. The other methods have only the saddle that is highest in the main one.", "known_errors": ["The checks against measurements give mean differences, for r²SCAN+rVV10 unless another method is named. Our marks were set beforehand. A value's is in brackets, and changes between compositions or stresses have to be within 50% of their size, with 80% going the right way.", "The polarisation, against the remanent one of AlScN, AlBN, AlYN, AlGdN, GaScN and ZnMgO films: 7% off on 15 values (mark 10%); the changes are 37% off; 6 of 6 go the right way. This met our marks.", "The steepest slope of a uniform reversal's energy against its polarisation, in stress-free cells, against alloy films' coercive fields: 4.0 times as large on 9 values (mark 50%). This missed our marks. In clamped AlScN it's 6 times. Films switch by nuclei and moving walls.", "That slope's relative changes, against those of coercive fields: the changes are 39% off; 12 of 14 go the right way. This met our marks.", "Barriers have no measured values. Other dopants weren't checked, nor the effects of vacancies.", "VASP's r²SCAN+rVV10 differs by 1% on 6 barriers (of 228 meV per formula unit on average).", "In undoped crystals, on 24 barriers (of 409 meV per formula unit on average), the differences from the RPA are 3% for r²SCAN+rVV10, 4% for r²SCAN, 8% for PBEsol, 4% for LDA and 2% for HSE06.", "The free path is searched twice, the second time harder, and the lower sound one is kept. ", "Our DFT code warns that the Berry phases' mesh is coarse, but 2×2×4 k-points changed 7 polarisations by 0.2% at most.", "Another quasi-random arrangement of the dopants changed 12 uniform barriers by 4% on average, and 19 meV per formula unit at most."], "starting_state": {"r²SCAN+rVV10": {"a_A": 3.305, "c_A": 5.039, "c_over_a": 1.525, "mean_u": 0.3958, "least_and_most_buckling_of_a_column_A": [0.26, 0.69], "volume_per_cation_site_A3": 23.84, "by_element": {"Al": {"coordination": 3.9, "bond_A": 1.908, "bader_charge_e": 2.49}, "Sc": {"coordination": 3.9, "bond_A": 2.079, "bader_charge_e": 1.88}, "Si": {"coordination": 3.8, "bond_A": 1.788, "bader_charge_e": 3.1}, "Ca": {"coordination": 4.0, "bond_A": 2.257, "bader_charge_e": 1.42}, "N": {"coordination": 3.5, "bond_A": 1.937, "bader_charge_e": -2.25}}}, "gap_eV": {"r²SCAN+rVV10": 2.54, "HSE06": 3.45}}, "uniform_reversal": {"by the layered hexagonal structure": {"motion": "Each buckled layer flattens, and buckles the other way.", "barrier_meV_per_formula_unit": {"r²SCAN+rVV10": 118.8, "r²SCAN": 124.3, "PBEsol": 83.0, "LDA": 75.2, "HSE06": 118.3}, "polarisation_uC_per_cm2": {"r²SCAN+rVV10": 108.3, "r²SCAN": 109.0, "PBEsol": 106.5, "LDA": 105.6}, "steepest_slope_as_a_field_there_and_back_MV_per_cm": {"r²SCAN+rVV10": [15.0, 13.6], "r²SCAN": [16.3, 23.4], "PBEsol": [11.2, 10.2], "LDA": [10.5, 9.4]}, "reversed_state's_energy_meV_per_formula_unit": {"r²SCAN+rVV10": 6.6, "r²SCAN": 6.4, "PBEsol": 6.1, "LDA": 6.6}, "r²SCAN+rVV10": {"anions'_mean_travel_against_the_cations_A": 1.055, "effective_charge_of_an_anion_over_that_travel_e": -3.05, "images": {"charge_switched_uC_per_cm2": [0.0, 6.5, 16.0, 30.1, 51.1, 81.9, 126.0, 150.7, 173.1, 190.2, 201.9, 210.3, 216.6], "energy_meV_per_formula_unit": [0.0, 5.9, 24.6, 55.6, 90.8, 113.0, 118.1, 109.3, 82.4, 51.9, 28.2, 12.6, 6.6], "largest_force_left_eV_per_A": 0.03}}, "top": {"r²SCAN+rVV10": {"a_A": 3.47, "c_A": 4.358, "c_over_a": 1.256, "mean_u": 0.5153, "least_and_most_buckling_of_a_column_A": [-0.09, -0.02], "volume_per_cation_site_A3": 22.73, "by_element": {"Al": {"coordination": 4.3, "bond_A": 1.969, "bader_charge_e": 2.5}, "Sc": {"coordination": 4.7, "bond_A": 2.117, "bader_charge_e": 1.88}, "Si": {"coordination": 4.0, "bond_A": 1.848, "bader_charge_e": 3.06}, "Ca": {"coordination": 4.8, "bond_A": 2.26, "bader_charge_e": 1.4}, "N": {"coordination": 4.1, "bond_A": 2.005, "bader_charge_e": -2.25}}}, "gap_eV": {"r²SCAN+rVV10": 1.81, "HSE06": 2.65}}}}, "lowest_free_path_found": {"search": "PET-MAD relaxed 10 paths, towards 1 reversed state. The one that was kept, by its r²SCAN+rVV10 top, began as the route by the layered hexagonal structure, taken by single columns. It has 16 high summits in PET-MAD, of which r²SCAN+rVV10 refined 1.", "barrier_meV_per_formula_unit": {"r²SCAN+rVV10": 59.4, "r²SCAN": 57.5, "PBEsol": 55.9, "LDA": 54.1, "HSE06": 56.5}, "r²SCAN+rVV10": {"barrier_eV_per_cell": 2.85, "barrier_over_the_lowest_uniform_one": 0.5, "columns_at_the_top": {"under a fifth of the way": 8, "on their way": 4, "over four fifths of the way": 12}}, "top": {"r²SCAN+rVV10": {"a_A": 3.329, "c_A": 5.008, "c_over_a": 1.504, "mean_u": 0.5142, "least_and_most_buckling_of_a_column_A": [-0.67, 0.66], "volume_per_cation_site_A3": 24.04, "by_element": {"Al": {"coordination": 3.9, "bond_A": 1.904, "bader_charge_e": 2.49}, "Sc": {"coordination": 3.9, "bond_A": 2.083, "bader_charge_e": 1.88}, "Si": {"coordination": 3.8, "bond_A": 1.794, "bader_charge_e": 3.09}, "Ca": {"coordination": 4.1, "bond_A": 2.277, "bader_charge_e": 1.43}, "N": {"coordination": 3.4, "bond_A": 1.934, "bader_charge_e": -2.25}}}, "gap_eV": {"r²SCAN+rVV10": 2.67, "HSE06": 3.55}}}, "changes": {"from": "AlN with Sc on 33.3% of the cation sites, stress-free", "the barrier to uniform reversal by the layered hexagonal structure, in meV per formula unit": {"r²SCAN+rVV10": 37.0, "r²SCAN": 33.1, "PBEsol": 30.3, "LDA": 29.2, "HSE06": 38.0, "methods_agree_on_the_sign": "yes"}, "the barrier on the lowest free path found, in meV per formula unit": {"r²SCAN+rVV10": -0.6, "r²SCAN": -0.6, "PBEsol": -1.0, "HSE06": -0.4, "methods_agree_on_the_sign": "too close to tell"}, "the polarisation that reverses by the layered hexagonal structure, in μC/cm²": {"r²SCAN+rVV10": -2.2, "r²SCAN": -2.3, "PBEsol": -1.9, "LDA": -3.0, "methods_agree_on_the_sign": "yes"}}, "r²SCAN+rVV10_structure_at_the_top_by_the_layered_hexagonal_structure": {"cell_A": [[10.411, 0.0, 0.0], [0.0, 12.021, 0.0], [0.0, 0.0, 8.717]], "fractional_positions": {"Al": "0.0019 0.0103 0.9645; 0.1618 0.2454 0.9809; 0.9974 0.1594 0.2164; 0.0050 0.0117 0.4736; 0.0003 0.1721 0.7233; 0.1620 0.9269 0.2224; 0.9993 0.4875 0.4724; 0.9998 0.6728 0.7202; 0.1615 0.9274 0.7168; 0.3322 0.1660 0.2181; 0.4985 0.4154 0.2179; 0.5035 0.2571 0.4657; 0.3266 0.4924 0.9712; 0.5014 0.7479 0.9592; 0.5002 0.9176 0.2151; 0.4993 0.7448 0.4798; 0.5009 0.9142 0.7238; 0.8394 0.2419 0.9705; 0.6690 0.1654 0.2289; 0.8355 0.2457 0.4724; 0.6683 0.1700 0.7108; 0.8351 0.9302 0.2219; 0.6666 0.4970 0.4721; 0.8379 0.9349 0.7124", "Sc": "0.1669 0.4045 0.2220; 0.0017 0.4898 0.9663; 0.1655 0.7591 0.9697; 0.1690 0.7564 0.4725; 0.3294 0.9985 0.9714; 0.5023 0.2491 0.9816; 0.3336 0.0008 0.4708; 0.3291 0.1726 0.7234; 0.5026 0.4149 0.7240; 0.3404 0.6689 0.2193; 0.3294 0.4916 0.4704; 0.3316 0.6635 0.7233; 0.6687 0.0035 0.9688; 0.8291 0.4018 0.2293; 0.8324 0.7648 0.9660; 0.6626 0.6724 0.2217", "Si": "0.1617 0.2439 0.4596; 0.1560 0.4020 0.7165; 0.8405 0.4062 0.7096; 0.6737 0.6726 0.7170", "Ca": "0.9975 0.6669 0.2207; 0.6602 0.0007 0.4719; 0.6733 0.4988 0.9699; 0.8389 0.7555 0.4702", "N": "0.9999 0.0050 0.2270; 0.1619 0.2305 0.2332; 0.0129 0.1738 0.4818; 0.1535 0.3905 0.4841; 0.0063 0.0142 0.7285; 0.1530 0.2577 0.7277; 0.0016 0.1695 0.9760; 0.1730 0.4029 0.9729; 0.9985 0.4835 0.2366; 0.1801 0.7704 0.2268; 0.0183 0.6411 0.5077; 0.1568 0.9311 0.4771; 0.0009 0.4671 0.7181; 0.1629 0.7664 0.7261; 0.0002 0.6624 0.9492; 0.1528 0.9297 0.9800; 0.3380 0.0049 0.2269; 0.4977 0.2486 0.2356; 0.3202 0.1870 0.4729; 0.5054 0.4139 0.4819; 0.3308 0.9981 0.7277; 0.5092 0.2459 0.7247; 0.3207 0.1728 0.9848; 0.4814 0.4165 0.9794; 0.3378 0.4908 0.2270; 0.5011 0.7633 0.2302; 0.3420 0.6634 0.4799; 0.4842 0.8969 0.4917; 0.3002 0.4820 0.7282; 0.5174 0.7440 0.7270; 0.3417 0.6568 0.9710; 0.4956 0.9036 0.9659; 0.6605 0.0040 0.2160; 0.8377 0.2292 0.2388; 0.6658 0.1889 0.4762; 0.8368 0.4080 0.4896; 0.6633 0.0079 0.7306; 0.8359 0.2528 0.7173; 0.6806 0.1758 0.9813; 0.8460 0.3931 0.9685; 0.6571 0.4921 0.2472; 0.8180 0.7753 0.2133; 0.6500 0.6552 0.4986; 0.8555 0.9381 0.4898; 0.6978 0.4996 0.7101; 0.8230 0.7503 0.7267; 0.6600 0.6798 0.9586; 0.8477 0.9358 0.9638"}}, "run_times": ["one route's r²SCAN+rVV10 relaxations and elastic bands in our DFT code, with starts and steps from PET-MAD (96 atoms): 788 s on 8 vCPUs (AMD EPYC 9755).", "a search for paths with PET-MAD, and its r²SCAN+rVV10 saddles in our DFT code, 2 runs (96 atoms): 2,314 to 7,167 s each on 16 vCPUs (AMD EPYC 9755, Intel Xeon 6975P-C).", "r²SCAN+rVV10 single points in our DFT code, with a search for lower electronic states and Bader charges (96 atoms): 989 s on 8 vCPUs (AMD EPYC 9755).", "the phases, bands and saddle relaxed again in r²SCAN, in our DFT code, with steps from PET-MAD (96 atoms): 1,242 s on 8 vCPUs (AMD EPYC 9755).", "r²SCAN single points in our DFT code, with a search for lower electronic states (96 atoms): 479 s on 8 vCPUs (AMD EPYC 9755).", "the phases, bands and saddle relaxed again in PBEsol, in our DFT code, with steps from PET-MAD (96 atoms): 499 s on 8 vCPUs (AMD EPYC 9755).", "PBEsol single points in our DFT code, with a search for lower electronic states (96 atoms): 150 s on 8 vCPUs (AMD EPYC 9755).", "the phases, bands and saddle relaxed again in LDA, in our DFT code, with steps from PET-MAD (96 atoms): 726 s on 8 vCPUs (AMD EPYC 9755).", "LDA single points in our DFT code, with a search for lower electronic states (96 atoms): 200 s on 8 vCPUs (AMD EPYC 9755).", "HSE06 single points in our DFT code, with a search for lower electronic states (96 atoms): 54 s on one H100.", "r²SCAN+rVV10 single points in our DFT code, with a search for lower electronic states and Berry phases (96 atoms): 541 s on 8 vCPUs (AMD EPYC 9755).", "r²SCAN single points in our DFT code, with a search for lower electronic states and Berry phases (96 atoms): 460 s on 8 vCPUs (AMD EPYC 9755).", "PBEsol single points in our DFT code, with a search for lower electronic states and Berry phases (96 atoms): 176 s on 8 vCPUs (AMD EPYC 9755).", "LDA single points in our DFT code, with a search for lower electronic states and Berry phases (96 atoms): 139 s on 8 vCPUs (AMD EPYC 9755)."]}